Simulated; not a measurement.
{"formula": "C6H10CuN8O6", "space_group": "P-1", "property": "refractive index and optical absorption", "method": {"name": "r²SCAN+rVV10 by independent particles, moved to HSE06's gap, without excitons, local fields, phonons or spin–orbit coupling", "program": "dft", "known_error": "We have no test on magnets, and in our tests on 54 other crystals with direct gaps over 1.2 eV, it missed the refractive index measured below the gap by 3% on average."}, "notes": ["In a magnet one shift for all transitions is crude, and those within an ion's own shell, which colour many such crystals, are missing. Local fields, which are strong in a molecule or a molecular ion, would lower the index most along its bonds, and can halve the birefringence, though they hardly changed a carbonate's.", "The onsets share the error of HSE06's gap. In our tests on nine magnetic oxides of copper, HSE06's gap was always wider than the measured one, by 1.4 eV on average.", "Coordinates of k are in the reciprocal axes of the conventional cell.", "The remaining notes are on the crystal's structure and ground state.", "Without a U, the gap in r²SCAN+rVV10 of a compound with moments on an open d shell can be several times too narrow.", "r²SCAN+rVV10 can choose the wrong magnetic order, or give one to a crystal that really has none."], "caution": "Some of these results are doubtful; see the notes after them.", "values": {"refractive_index_at_long_wavelengths": 1.67, "electronic_permittivity": 2.8, "refractive_index_at_589_nm": 1.69, "refractive_index_at_589_nm_by_polarisation": {"at 29° from b": 1.48, "at 34° from c": 1.77, "at 45° from a": 1.81}, "birefringence_at_long_wavelengths": 0.308, "birefringence_at_589_nm": 0.323, "abbe_number": 48, "onset_of_direct_absorption_at_1_per_μm_eV": 5.43, "onset_above_band_gap_eV": 1.34, "onset_of_direct_absorption_at_10_per_μm_eV": 7.1, "direct_absorption_at_589_nm_per_μm": 0, "efficiency_of_an_ideal_solar_cell_0.5_μm_thick_by_direct_absorption_percent": 0.0}, "structure": {"cell": {"a": 4.875, "b": 6.698, "c": 9.088, "alpha": 91.75, "beta": 96.91, "gamma": 109.06}, "sites": [["Cu", "1a", 0, 0, 0], ["C", "2i", 0.1068, 0.3029, 0.5325], ["C", "2i", 0.2033, 0.9287, 0.3096], ["C", "2i", 0.2848, 0.2734, 0.788], ["O", "2i", 0.1433, 0.3738, 0.41], ["O", "2i", 0.4465, 0.0588, 0.2989], ["O", "2i", 0.4905, 0.3298, 0.89], ["N", "2i", 0.0204, 0.1305, 0.8037], ["N", "2i", 0.0412, 0.7401, 0.9092], ["N", "2i", 0.1533, 0.8389, 0.4436], ["N", "2i", 0.3203, 0.3574, 0.6515], ["H", "2i", 0.0726, 0.7476, 0.8006], ["H", "2i", 0.1444, 0.3856, 0.0856], ["H", "2i", 0.2153, 0.713, 0.9686], ["H", "2i", 0.3158, 0.8805, 0.5351], ["H", "2i", 0.5212, 0.4635, 0.6367]], "relaxed_in": "r²SCAN+rVV10", "starting_structure": "a measured one from the Crystallography Open Database"}, "ground_state": {"method": "r²SCAN+rVV10", "program": "dft", "energy_above_hull_meV_per_atom": 8, "magnetic_order": "ferromagnetic", "kind_of_order_is_decided_in_this_method": false}, "notes_on_the_results": {"notes": ["Every transition is moved up by 2.01 eV, which makes the least direct gap 5.09 eV, as in HSE06. The band gap in HSE06 is 4.09 eV, and without a phonon or the flip of a spin nothing is absorbed between the two.", "The transition across r²SCAN+rVV10's least direct gap, at the zone-boundary point k = (0, 0, 0.5), is forbidden or nearly so: its Kane energy 2|p|²/m is under 0.01 eV. The first transition at that point whose mean Kane energy is 1 eV or more lies 2.01 eV higher.", "Direct absorption that is under 1 per μm, but can still matter in a thick piece, begins at the least direct gap of 5.09 eV.", "Some polarisation reaches 1 per μm at 5.12 eV, but from 5.18 to 5.41 eV none does, and only at 7.09 eV do they all. The first polarisation lies at 27° from b and the last at 18° from c, 88° apart. In between, the strongest absorption falls back to 0.01 per μm, at 5.24 eV.", "Up to 12 eV, the mean ε₂, smoothed by 0.1 eV, has peaks of 0.30 at 5.6 eV, 0.28 at 6.3 eV, 4.1 at 7.5 eV and 4.9 at 8.2 eV.", "A weaker band lies below the main absorption, and the onset at 1 per μm may be either's.", "The remaining notes are on the crystal's structure and ground state.", "Its volume ends 6% smaller than in the measured structure from which it began. The calculation leaves out thermal and zero-point expansion.", "The magnetic order is undecided, since the lowest states are too close to rank with confidence.", "The gap depends on the order: in r²SCAN+rVV10 and on the same k-points, another state, with opposed spins and no net moment, has a gap that is 0.07 eV wider."]}, "run_times": {"this_property": ["HSE06 single point with band energies (31 atoms, 30 k-points, bands at 6 k-points, spin-polarised): 37 s on 16 vCPUs (AMD EPYC).", "r²SCAN+rVV10 single point with independent-particle optics (31 atoms, 160 k-points, 136 bands, k·p interpolation between the k-points, spin-polarised): 69 s on 16 vCPUs (AMD EPYC).", "r²SCAN+rVV10 single point with independent-particle optics (31 atoms, 160 k-points, 1 k-point for the optics, 43 empty bands, spin-polarised): 82 s on 16 vCPUs (AMD EPYC).", "Together these used 50 vCPU-minutes."]}}